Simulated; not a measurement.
{"formula": "FeBrCl5", "space_group": "C2", "property": "magnetic ground state among collinear orders", "method": {"name": "r²SCAN+U+rVV10 (U = 2.5 eV on Fe)", "program": "dft", "known_error": "On oxides and halides with a U in our tests, it told rightly whether a magnet has a net moment or is an antiferromagnet in 158 of 184, missed measured ordered moments by 0.3 μB on average, and gave an order to 10 of 11 that really have none. Its competing phases and elements may have used any of our builds. Put on one zero, their energies agreed within 0.13 meV per atom in nine of ten, but about one magnetic run in fifty ended in another state."}, "notes": ["The moments are spins alone, and a site's is that within a sphere whose radius is about 0.4 of its atom's shortest bond.", "A label such as Cl1 counts that element's sites, in the structure's order."], "caution": "Some of these results are doubtful; see the notes after them.", "structure": {"cell": {"a": 10.497, "b": 6.157, "c": 7.656, "beta": 130.77}, "sites": [["Fe", "2a", 0, 0, 0], ["Br", "2b", 0, 0.4073, 0.5], ["Cl", "2a", 0, 0.3559, 0], ["Cl", "4c", 0.1423, 0.9293, 0.8893], ["Cl", "4c", 0.2261, 0.8794, 0.3786]], "relaxed_in": "r²SCAN+U+rVV10 (U = 2.5 eV on Fe)", "starting_structure": "a calculated one from the Alexandria database"}, "values": {"magnetic_order": "antiferromagnetic", "kind_of_order_is_decided_in_this_method": false, "net_moment_μB_per_formula_unit": 0.0, "site_moments_μB": {"Fe": [3.63, -3.63], "Cl1": [0.13, -0.13], "Cl3": [0.04, -0.04], "Cl2": [0.05, -0.05]}, "list_of_orders": [{"order": "the ground state's order (spins opposed in none of the Fe–Fe pairs at 6.08 Å and all at 6.57 Å)", "energy_meV_per_magnetic_atom": -1.5}, {"order": "parallel spins", "energy_meV_per_magnetic_atom": 0}, {"order": "spins opposed in half of the Fe–Fe pairs at 6.08 Å and half at 6.57 Å", "energy_meV_per_magnetic_atom": 4.2}, {"order": "spins opposed in all of the Fe–Fe pairs at 6.08 Å and none at 6.57 Å", "energy_meV_per_magnetic_atom": 5.0}]}, "ground_state": {"method": "r²SCAN+U+rVV10", "program": "dft", "energy_above_hull_meV_per_atom": 148}, "notes_on_the_results": {"notes": ["By their coarse meshes of k-points, the list's energies can be several meV off.", "The crystal's relaxation began in space group Imm2 with 7 atoms in the primitive cell, and didn't keep that symmetry.", "The magnetic order is undecided, since the lowest states are too close to rank with confidence. One of them has a net moment of 4.0 μB per formula unit, and the values are for another. Spins are parallel out to 6.16 Å, and opposed in all of the Fe–Fe pairs at 6.57 Å and in all at 7.66 Å. The spins form alternating (001) layers, 5.8 Å apart. With its spins parallel, the net moment is 4.00 μB per formula unit, which counts the spin outside the spheres too.", "This is the lowest state found from 19 collinear starts. The list's distances and energies, per Fe, are from rougher runs with fewer k-points, on one structure close to the final one. With the two compared states relaxed and with the full k-points, this state lies 448 meV per Fe below parallel spins. The list leaves out further states, from +6.4 up.", "A start with parallel spins that is relaxed from this order's structure ends 0.7 meV per Fe above it. So the larger difference holds a change of structure, and isn't only a coupling of the spins.", "Parallel spins gain 125 meV per Fe by a distortion that changes the crystal's symmetry, to which an opposed order led, and the comparison allows for that.", "Parallel spins lie far closer to this order in the list, so they have a lower state than the one that was relaxed. The final difference is then too large for a coupling of the spins.", "The electrons with a U may settle in several states, and this is the lowest that a search found in this cell.", "The crystal comes out as a metal with its U, which suits insulators: a U favours moments, and an order of charges or orbitals that would open a gap can be missed."]}}